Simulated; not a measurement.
{"material": "amorphous Zn₄₀In₃₄Sn₂₆ oxide", "nominal_atomic_percent": {"In": 13.99, "O": 58.85, "Sn": 10.7, "Zn": 16.46}, "how_its_cells_were_made": "The learned potential PET-MAD-S 1.6 cooled 6 melts of about 100 atoms (starting temperature 3300 to 4000 K) at 73 to 88 K/ps, with its pressure corrected to DFT's, to 45% of their starting temperature, and then to 300 K in a few ps. VASP, in r²SCAN+rVV10 without spin, then relaxed each glass's atoms and volume at 0 K. Springs kept the hot anions from pairing. So fast a quench leaves more disorder than a real glass has, and the composition may really crystallise or unmix.", "cell": "Number 4 of 6. One cell's values scatter about the glass's.", "atoms_in_the_cell": {"In": 14, "O": 60, "Sn": 11, "Zn": 17}, "structure": {"method": "A learned potential's quench, last relaxed in r²SCAN+rVV10 by our DFT code.", "cubic_cell_side_angstrom": 10.838, "positions_angstrom": {"In": [[4.67, 6.78, 4.29], [9.39, 0.25, 9.86], [4.46, 9.67, 9.34], [4.41, 1.89, 8.49], [10.8, 5.76, 7.91], [10.71, 8.04, 4.1], [0.38, 5.75, 1.18], [8.97, 2.63, 1.72], [1.06, 3.13, 10.65], [10.75, 2.7, 7.14], [9.32, 5.4, 4.0], [0.85, 2.7, 3.78], [3.52, 0.92, 1.54], [7.37, 0.56, 7.31]], "O": [[5.01, 0.02, 2.76], [8.52, 1.65, 3.81], [4.78, 4.78, 3.82], [9.15, 4.28, 7.71], [5.75, 8.29, 4.93], [10.43, 8.95, 2.19], [1.29, 4.31, 7.19], [4.74, 0.59, 10.55], [1.67, 1.29, 0.64], [8.58, 9.84, 8.08], [6.85, 2.76, 7.11], [9.3, 6.57, 0.74], [2.45, 4.68, 0.99], [9.55, 0.86, 0.97], [1.48, 7.25, 8.22], [0.3, 6.15, 3.23], [4.15, 6.0, 9.92], [0.08, 1.88, 9.09], [0.92, 1.33, 5.86], [2.97, 3.07, 9.56], [1.44, 7.37, 0.31], [4.7, 5.07, 7.27], [6.03, 2.39, 4.31], [5.96, 8.14, 9.54], [2.22, 4.11, 4.4], [5.69, 3.13, 9.68], [7.12, 7.32, 7.34], [2.78, 1.6, 3.53], [4.16, 8.3, 7.61], [4.37, 2.87, 1.59], [0.3, 10.0, 10.16], [2.92, 0.18, 8.51], [3.62, 2.57, 6.59], [3.66, 6.9, 2.44], [7.04, 5.59, 9.35], [4.2, 8.82, 0.48], [3.6, 10.78, 5.47], [10.01, 3.57, 4.91], [8.34, 9.26, 10.73], [6.9, 1.97, 1.75], [2.29, 9.99, 2.29], [7.35, 9.67, 2.6], [7.9, 4.45, 2.46], [9.43, 9.4, 5.23], [0.04, 3.57, 1.85], [9.09, 1.5, 6.46], [1.47, 8.94, 5.16], [0.29, 0.62, 3.48], [7.59, 4.86, 5.15], [0.55, 5.05, 9.92], [7.75, 1.47, 9.32], [5.68, 4.96, 1.04], [8.43, 3.78, 10.72], [6.82, 7.29, 1.27], [9.7, 7.48, 8.69], [6.83, 10.68, 5.32], [9.94, 6.64, 6.04], [5.44, 0.06, 7.81], [8.6, 7.38, 3.57], [3.02, 6.45, 5.53]], "Sn": [[2.05, 10.62, 4.16], [7.88, 8.2, 9.1], [7.58, 3.57, 8.87], [4.17, 4.08, 10.79], [5.93, 3.67, 2.66], [8.61, 8.31, 1.69], [6.8, 0.62, 3.42], [5.32, 6.65, 8.25], [8.01, 2.93, 5.4], [3.03, 4.54, 6.21], [7.61, 5.5, 0.57]], "Zn": [[2.41, 0.79, 6.82], [1.52, 0.53, 9.68], [2.56, 8.28, 1.55], [9.86, 0.43, 4.96], [5.61, 9.37, 1.66], [0.31, 10.7, 1.54], [4.2, 1.85, 4.85], [8.15, 5.88, 6.66], [9.64, 8.49, 6.88], [2.44, 7.92, 6.64], [2.24, 6.2, 9.75], [5.08, 9.67, 6.14], [0.43, 8.22, 9.69], [2.94, 5.0, 2.86], [4.87, 6.95, 0.8], [6.4, 1.49, 10.79], [7.58, 8.76, 4.63]]}}, "density": {"method": "The volume that VASP's r²SCAN+rVV10 gave after the learned potential's quench.", "known_error": "It was 4% from the measured density (root mean square) in 45 oxide glasses and dense films.", "g_per_cm3": 6.5}, "thermal_conductivity": {"method": "Calculated by the harmonic theory of Allen and Feldman, in r²SCAN+rVV10 without spin, by our plane-wave PAW DFT code. That relaxed the cell's atoms again at its volume, to 0.003 eV/Å, and found its force constants by perturbation theory, at 500 eV and Γ. They were interpolated to 4×4×4 wavevectors, with the long-ranged forces of the Born charges. A mode's diffusivity sums its couplings to the others by the heat flux, and we gave that sum's delta function a Gaussian's standard deviation of 1 meV, which is four spacings of the lower half of the modes. The modes have Bose–Einstein statistics, and the structure is frozen at every temperature. Anharmonicity, the long free paths of sound waves, any electrons' heat and a film's interfaces are left out.", "known_error": "It usually reads low, and it failed its check on films. For about 55 bulk oxide glasses at room temperature, it gave a median 0.8 of the measured value, and 0.65 to 1.1 for eight in ten. About a quarter of those were measured as diffusivities, which we multiplied by our own heat capacities. For 19 oxide and nitride films the median was 0.8 too, but that range was 0.5 to 1.6, and it predicted the changes between one laboratory's films no better than assuming none. In–Zn and In–Ga–Zn oxides read 0.45 to 0.75, and no oxide of Hf or Zr could be checked. Other temperatures are nearly unchecked, and the cold values can be much lower still, as Si₃N₄'s was at 100 K.", "at_300_k_w_per_m_k": 0.781, "along_x_y_and_z_at_300_k_w_per_m_k": [0.742, 0.851, 0.751], "by_temperature_w_per_m_k": {"100 K": 0.437, "150 K": 0.576, "200 K": 0.671, "250 K": 0.737, "300 K": 0.781, "400 K": 0.835, "500 K": 0.864, "600 K": 0.881}}, "dielectric_response": {"method": "Perturbation theory in r²SCAN+rVV10 by our DFT code, on a shifted 2×2×2 mesh, with the ions' part from the harmonic modes at Γ. One soft mode can dominate that part in a cell.", "known_error": "These weren't themselves checked against measurements. In 356 oxide cells both constants were a median 2% above those of a method in VASP, whose static constant erred by about 25% against measured oxides. That one was 1.6 to 1.8 times too high for five of nine films with much La or Zr, and only 0.4 to 0.6 of the four highest measured constants, those of Nb₂O₅, SrTa₂O₆, LaLuO₃ and a bismuth borate.", "electronic_dielectric_constant": 4.41, "static_dielectric_constant": 14.2, "mean_born_charges_e": {"In": 3.3, "O": -2.11, "Sn": 3.99, "Zn": 2.16}}, "run_times": ["r²SCAN+rVV10 relaxation, perturbation theory with a field and Allen–Feldman sums in our DFT code (102 atoms): 702 s on 16 vCPUs (AMD EPYC)."]}